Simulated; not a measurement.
{"formula": "EuO(NO3)", "space_group": "Aem2", "property": "effective masses", "method": {"name": "r²SCAN+rVV10 without spin–orbit coupling or phonons, as the bare bands' conductivity masses, averaged over each edge's carriers at 300 K", "program": "The DFT code and BoltzTraP2 26.3.1"}, "notes": ["The layers lie in the bc plane.", "A carrier's mass is the harmonic mean over directions.", "The distance to the next band is the least at one k-point, among the states within 0.1 eV of the edge.", "A density-of-states mass is that of one band with both spins which would hold as many carriers.", "Spin–orbit coupling on its heavy atoms can change the masses markedly.", "The moments are held in their order, which a real crystal may have lost at 300 K. Another order, even of nearly the same energy, can halve or double a heavy mass.", "Values are capped at 50 mₑ. A heavier mass is only rough, and the interpolation's noise can make it far too light.", "Coordinates of k are in the reciprocal axes of the conventional cell.", "The remaining notes are on the crystal's structure and ground state.", "r²SCAN puts Eu's filled 4f levels too high, which narrows the gap of a compound of divalent Eu or closes it, and its volume can be 5% too small. It also binds trivalent Eu too weakly, by about 0.6 eV for each Eu atom beyond its usual error, in our test against measurement.", "Beside the open 4f shell of trivalent Ce, Eu or Yb, the gap in r²SCAN+rVV10 usually opens at the 4f levels, and was 4 to 8 times too narrow in our tests on five oxides.", "r²SCAN+rVV10 can choose the wrong magnetic order, or give one to a crystal that really has none."], "caution": "Some of these results are doubtful; see the notes after them.", "structure": {"cell": {"a": 9.531, "b": 5.537, "c": 5.645}, "sites": [["Eu", "4c", 0.1247, 0.25, 0], ["N", "4c", 0.352, 0.25, 0.3714], ["O", "4a", 0, 0, 0.242], ["O", "4c", 0.4556, 0.25, 0.4894], ["O", "8d", 0.2914, 0.0551, 0.3008]], "relaxed_in": "r²SCAN+rVV10", "starting_structure": "a calculated one, made by putting other elements into a structure from the Materials Project or the Crystallography Open Database and relaxing it with the learned potential PET-OMat"}, "values": {"electron_mass_mₑ": 17, "electron_masses_by_direction_mₑ": {"along c": 10, "along b": 12, "along a": "over 50"}, "electron_mass_within_layers_mₑ": 11, "electron_density_of_states_mass_mₑ": 8.1, "effective_density_of_conduction_states_at_300_K_per_cm3": 5.8e+20, "conduction_bottom_at": "Γ", "distance_to_the_next_conduction_band_of_its_spin_eV": 0.06, "distance_to_the_conduction_bottom_of_the_other_spin_eV": 2.48, "hole_mass_mₑ": 2.5, "hole_masses_by_direction_mₑ": {"along b": 1.1, "along c": 3.3, "along a": "over 50"}, "hole_mass_within_layers_mₑ": 1.7, "hole_density_of_states_mass_mₑ": 2.4, "effective_density_of_valence_states_at_300_K_per_cm3": 9.3e+19, "valence_top_at": "zone-boundary point k = (0.5, 0, 0)", "distance_to_the_next_valence_band_of_its_spin_eV": 0.1, "distance_to_the_valence_top_of_the_other_spin_eV": 0.97}, "ground_state": {"method": "r²SCAN+rVV10", "program": "dft", "energy_above_hull_meV_per_atom": 0, "magnetic_order": "ferromagnetic", "kind_of_order_is_decided_in_this_method": false}, "notes_on_the_results": {"notes": ["Electrons, whose edge lies at Γ: 10.3 mₑ along c, 12.3 along b and 440 along a, with a harmonic mean of 16.6. Within the layers the mass runs from 10.3 mₑ along c to 12.3 along b, with a harmonic mean of 11.2. Their density-of-states mass, that of one band with both spins which would hold as many carriers as all their valleys do, is 8.12 mₑ. At the edge's own wavevector, the next band of its spin lies 0.11 eV higher. Among the states within 0.1 eV of the edge, that vertical distance falls to about 0.06 eV. The other spin's edge lies about 2.48 eV higher.", "The valence band comes within 0.02 eV of its top at Γ too.", "Holes, whose edge lies at the zone-boundary point k = (0.5, 0, 0): 1.12 mₑ along b, 3.31 along c and 1100 along a, with a harmonic mean of 2.51. Within the layers the mass runs from 1.12 mₑ along b to 3.31 along c, with a harmonic mean of 1.67. Their band comes within 0.02 eV of that edge at Γ, where the gap counts as direct. Their density-of-states mass, that of one band with both spins which would hold as many carriers as all their valleys do, is 2.40 mₑ. At the edge's own wavevector, the next band of its spin lies 0.15 eV lower. Among the states within 0.1 eV of the edge, that vertical distance falls to about 0.10 eV. The other spin's edge lies about 0.97 eV lower.", "HSE06 puts the conduction bottom at zone-boundary point k = (0.5, 0, 0), so the electrons' masses may differ from these.", "The gap of these bands, 0.13 eV, is well under HSE06's, 3.05, so their edges may be other states than the real ones, or have other shapes.", "The remaining notes are on the crystal's structure and ground state.", "Its Eu has a moment of about 6 μB, which marks it as trivalent, or nearly so. The real trivalent ion has no moment in its ground state, since its orbital moment, which is left out here, cancels its spin. r²SCAN+rVV10 also puts its one empty majority-spin 4f level at or just above the Fermi level, which closes any real gap or makes it far too narrow.", "The magnetic order is undecided, since the lowest states are too close to rank with confidence."], "on_the_method": {"known_error": "We have no test on magnets or on bands as narrow as its electrons', whose masses depend strongly on the functional, and whose real carriers often hop as small polarons."}}, "run_times": {"this_property": ["r²SCAN+rVV10 single point with band energies, 5 runs (12 atoms, 256 k-points, spin-polarised): from 16 s (bands at 87 k-points) to 48 s (bands at 320 k-points) on 16 vCPUs (Intel Xeon), summing to 3.1 min.", "BoltzTraP2, band interpolation and Boltzmann transport (12 atoms, 4 bands, 328 irreducible k-points): 4 s on 4 vCPUs (AMD EPYC).", "Together these used 49 vCPU-minutes."]}}